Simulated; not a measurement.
{"formula": "Ba2RhGa", "space_group": "R3m", "property": "electric field gradients and quadrupole couplings", "method": {"name": "r²SCAN+rVV10", "program": "dft", "known_error": "In our tests on 74 crystals, 83 quadrupole couplings of various elements lay typically 10% from the measured ones, and within 25% four times in five, though small ones can be far off."}, "notes": ["The gradients are for atoms at rest. Vzz is the tensor's principal value of largest size. A coupling is the size of eQVzz/h, for the isotope's tabulated quadrupole moment Q (Stone, IAEA, INDC(NDS)-0833, 2021). A site's number counts its element's sites in the structure's order."], "caution": "Some of these results are doubtful; see the notes after them.", "values": {"sites": {"Ba1": {"Vzz_1e21_V_per_m2": -7.83, "asymmetry": 0.0, "isotope": "137Ba", "quadrupole_coupling_size_MHz": 44.7, "highest_NQR_line_MHz": 22.4}, "Ba2": {"Vzz_1e21_V_per_m2": -7.42, "asymmetry": 0.0, "isotope": "137Ba", "quadrupole_coupling_size_MHz": 42.4, "highest_NQR_line_MHz": 21.2}, "Rh": {"Vzz_1e21_V_per_m2": 6.75, "asymmetry": 0.0}, "Ga": {"Vzz_1e21_V_per_m2": 9.43, "asymmetry": 0.0, "Vzz_axis": "along c", "isotope": "69Ga", "quadrupole_coupling_size_MHz": 39.0, "highest_NQR_line_MHz": 19.5}}}, "structure": {"cell": {"a": 4.382, "c": 26.342}, "sites": [["Ba", "3a", 0, 0, 0], ["Ba", "3a", 0, 0, 0.1666], ["Rh", "3a", 0, 0, 0.4162], ["Ga", "3a", 0, 0, 0.75]], "relaxed_in": "r²SCAN+rVV10", "starting_structure": "a calculated one from the Open Quantum Materials Database"}, "ground_state": {"method": "r²SCAN+rVV10", "program": "dft", "energy_above_hull_meV_per_atom": 22, "magnetic_order": "none"}, "notes_on_the_results": {"notes": ["By Löwdin's projections, Ga's p orbital along the axis of Vzz holds 0.68 electrons, and the two across it 0.72 each on average. These counts move charge from anions to cations, so they compare only between sites with like neighbours, and to about 0.03 electron. So small an imbalance says little about the gradient.", "At Ba1, Ba2 and Rh, a coarser mesh of k-points may change the gradient by up to a quarter, or by 0.04 × 10²¹ V/m² where it is small.", "The remaining notes are on the crystal's structure and ground state.", "The crystal's relaxation began in space group Cm with 4 atoms in the primitive cell, and ended within 0.03 Å of the higher symmetry of space group R3m."]}, "run_times": {"this_property": ["r²SCAN+rVV10 single point with electric field gradients, 2 runs (4 atoms): 18 s (2,888 k-points) and 66 s (7,436 k-points) on 16 vCPUs (AMD EPYC).", "r²SCAN+rVV10 single point (4 atoms, 1,536 k-points): 27 s on 16 vCPUs (AMD EPYC).", "Together these used 30 vCPU-minutes."]}}